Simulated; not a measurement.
{"formula": "Na3Mg2FeO6", "space_group": "C2/m", "property": "relaxed structure and formation energy", "method": {"name": "r²SCAN+U (U = 2.5 eV on Fe)", "program": "dft", "known_error": "On oxides and halides with a U in our tests, it missed measured formation enthalpies by 0.03 eV per atom and volumes by 1% on average. Its competing phases and elements may have used any of our builds. Put on one zero, their energies agreed within 0.13 meV per atom in nine of ten, but about one magnetic run in fifty ended in another state."}, "notes": ["A learned potential took the relaxation's first steps, and DFT finished it. No distortion of lower symmetry was looked for, except any that an order of spins or orbitals brings, so the crystal may be unstable against one.", "The hull is built from a list of measured and predicted phases of these elements, in the same method. Most of those were relaxed by a learned potential and then loosely by DFT, which in a few left the potential's cell as it was.", "The energies of the metals with a U, and of O₂, F₂ and Cl₂, each have a shift that is fitted to measured formation enthalpies.", "A label such as Na1 counts that element's sites, in the structure's order.", "The formation energy is relative to bcc Na, hcp Mg, Fe's fitted energy and O₂'s fitted energy.", "Our list of phases has no other structure of this formula, so none was compared.", "In our tests on oxides, the gap in r²SCAN with a U missed measured ones by 0.5 eV on average, and was about as often too wide as too narrow.", "r²SCAN+U can choose the wrong magnetic order, or give one to a crystal that really has none."], "caution": "Some of these results are doubtful; see the notes after them.", "structure": {"cell": {"a": 5.181, "b": 8.968, "c": 5.577, "beta": 108.2}, "sites": [["Na", "2a", 0, 0, 0], ["Na", "4g", 0, 0.3326, 0], ["Mg", "4h", 0, 0.1666, 0.5], ["Fe", "2d", 0, 0.5, 0.5], ["O", "4i", 0.2603, 0, 0.6968], ["O", "8j", 0.2199, 0.3465, 0.6996]], "relaxed_in": "r²SCAN+U (U = 2.5 eV on Fe)", "before_relaxation": {"source": "a calculated one from the Alexandria database", "space_group": "C2/m", "cell": {"a": 5.265, "b": 9.116, "c": 5.675, "beta": 108.19}, "sites": [["Na", "2a", 0, 0, 0], ["Na", "4g", 0, 0.3335, 0], ["Mg", "4h", 0, 0.1668, 0.5], ["Fe", "2d", 0, 0.5, 0.5], ["O", "4i", 0.2578, 0, 0.6966], ["O", "8j", 0.2213, 0.3452, 0.7]]}}, "values": {"formation_energy_eV_per_atom": -2.072, "energy_above_hull_meV_per_atom": 0, "band_gap_eV": 1.5, "gap_is_direct": false, "least_direct_gap_eV": 1.77, "density_g_per_cm3": 3.63, "volume_Å3_per_atom": 10.26, "magnetic_order": "ferromagnetic", "kind_of_order_is_decided_in_this_method": false, "net_moment_μB_per_formula_unit": 3.0, "dimensions_of_bonding": 3, "is_polar": false, "nearest_neighbours_Å": {"Fe–O": 1.9, "Mg–O": 2.08, "Na–O": 2.3}, "neighbours": {"Na1": "6 O (4 at 2.30 and 2 at 2.47 Å) [NaO₆ octahedron, angles 74 to 106°]", "Na2": "6 O (4 at 2.31 and 2 at 2.44 Å) [NaO₆ octahedron, angles 73 to 103°]", "Mg": "6 O (4 at 2.08 and 2 at 2.09 Å) [MgO₆ octahedron, angles 78 to 97°]", "Fe": "6 O (2 at 1.90 and 4 at 1.91 Å) [FeO₆ octahedron]", "O1": "1 Fe at 1.90 Å, 2 Mg at 2.08 Å and 3 Na (2 at 2.31 and 1 at 2.47 Å)", "O2": "1 Fe at 1.91 Å, 2 Mg at 2.08 and 2.09 Å and 3 Na (1 at 2.30, 1 at 2.31 and 1 at 2.44 Å)"}, "shortest_distances_of_other_pairs_Å": {"Na–Na": 2.98, "Mg–Mg": 2.99, "Mg–Fe": 2.99, "Na–Mg": 3.16, "Na–Fe": 3.16}, "lowest_mixture_of_other_formulas": [{"formula": "Na2FeO3", "space_group": "C2/c", "share_of_atoms": 0.5, "formation_energy_eV_per_atom": -1.655, "structure_is_from": "our own calculations"}, {"formula": "MgO", "space_group": "Fm-3m", "share_of_atoms": 0.333, "formation_energy_eV_per_atom": -3.047, "structure_is_from": "the Materials Project"}, {"formula": "Na2O2", "space_group": "P-62m", "share_of_atoms": 0.167, "formation_energy_eV_per_atom": -1.27, "structure_is_from": "the Materials Project"}], "energy_above_that_mixture_meV_per_atom": -17}, "notes_on_the_results": {"notes": ["Another state ties with parallel spins, which are shown by convention.", "Through its 6 O, each Na shares edges with 6 Na, 4 Mg and 2 Fe, and corners with 4 Mg and 2 Fe. Through its 6 O, Mg shares edges with 6 Na, 3 Mg and 3 Fe, and corners with 6 Na. Through its 6 O, Fe shares edges with 6 Na and 6 Mg, and corners with 6 Na.", "The relaxed crystal is itself among the listed phases, one from Alexandria.", "The magnetic order is undecided, since the lowest states are too close to rank with confidence.", "The gap depends on the order: in r²SCAN+U and on the same k-points, another state, with opposed spins and no net moment, has a gap that is 0.16 eV wider.", "Occupations of the d shells' natural orbitals, out of 1 for each spin, with U = 2.5 eV on Fe: Fe, majority 1.00 × 3, 0.73, 0.72 and minority 0.43 × 2, 0.18 × 2, 0.17.", "The band gap is indirect, from Γ to the zone-boundary point k = (0, 1, 0.5). Both edges of the gap belong to the majority spin. The least direct gap within one spin lies at a point near k = (0.38, 0.02, −0.27). Here k is in the reciprocal axes of the conventional cell."]}, "run_times": {"relaxation_and_ground_state": ["The learned potential PET-OMat, first guess at the structure, which DFT may not use (12 atoms): 6 s on 4 vCPUs (AMD EPYC).", "r²SCAN+U single point, 9 runs: from 10 s (12 atoms, 90 k-points, spin-polarised, light settings) to 19 s (24 atoms, 42 k-points, spin-polarised, light settings) on 4 vCPUs (Intel Xeon), summing to 1.9 min.", "r²SCAN+U single point, 13 runs (spin-polarised): from 3 s (24 atoms, 48 k-points, light settings) to 24 s (48 atoms, 24 k-points, light settings) on 16 vCPUs, summing to 2.6 min.", "r²SCAN+U relaxation (12 atoms, 84 k-points, spin-polarised, 5 steps): 9 s on 16 vCPUs (Intel Xeon).", "r²SCAN+U single point with band energies, 3 runs (12 atoms, 336 k-points, spin-polarised): from 10 s (bands at 27 k-points) to 18 s (bands at 151 k-points) on 16 vCPUs, summing to 42 s.", "Together these used 63 vCPU-minutes."]}}